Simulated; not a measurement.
{"formula": "FeIrBr6", "space_group": "P-31c", "property": "magnetocrystalline anisotropy and orbital moments", "method": {"name": "r²SCAN with spin–orbit coupling, in the projected form, by second variation", "program": "dft", "known_error": "On insulators with first-row d³ or high-spin d⁵ ions in our tests, it missed the measured anisotropy by up to 0.35 meV per magnetic atom. On eight of those in the DFT code, second variation missed by up to 0.13 meV, which was half of that crystal's measured value, and gave the wrong sign for one with a tiny anisotropy. r²SCAN has no unique form for spins that can tilt. On 60 random magnets with small cells, in the DFT code but with older PAW data and coarser k-meshes, the spin–orbit part in its multicollinear form, which we trust less, differed from the projected form's by a median of 21%, and had the other sign for 6. In the projected form, second variation came within 10% of self-consistent runs for 56 of the 58 of those that had both."}, "notes": ["These values belong to the calculated collinear order, which may well not be the real one, and another order would have others.", "In the calculated order, spins are opposed in all of the Fe–Fe pairs at 6.04 Å and in none at 6.37 Å. The real crystal's pattern can be another.", "The anisotropy is for 0 K, and includes the dipolar energy. We haven't tested the orbital moments against measurements.", "The remaining notes are on the crystal's structure and ground state.", "In our tests on five chlorides and bromides, the gap in r²SCAN with a U was up to 1.5 eV too narrow.", "With spin–orbit coupling a gap in r²SCAN+U+rVV10 is usually too narrow, so it needn't be nearer the real one than the gap without.", "r²SCAN+U+rVV10 can choose the wrong magnetic order, or give one to a crystal that really has none."], "caution": "Some of these results are doubtful; see the notes after them.", "values": {"anisotropy_constant_MJ_per_m3": -0.028, "anisotropy_energy_meV_per_magnetic_atom": -0.037, "easy_plane_at_right_angles_to": "c", "direction_is_clear_of_the_known_error": false, "orbital_moments_μB": {"spins along c": {"Fe": 0.107, "Ir": 0.034, "Br": 0.01}, "spins along [1 −1 0]": {"Fe": 0.111, "Ir": 0.021, "Br": 0.009}}}, "structure": {"cell": {"a": 6.374, "c": 12.084}, "sites": [["Fe", "2a", 0, 0, 0.25], ["Ir", "2c", "1/3", "2/3", 0.25], ["Br", "12i", 0.0205, 0.3412, 0.1313]], "relaxed_in": "r²SCAN+U+rVV10 (U = 2.5 eV on Fe)", "starting_structure": "a calculated one, made by putting other elements into a structure from the Materials Project or the Crystallography Open Database and relaxing it with the learned potential PET-OMat"}, "ground_state": {"method": "r²SCAN+U+rVV10", "program": "dft", "energy_above_hull_meV_per_atom": 0, "magnetic_order": "antiferromagnetic"}, "notes_on_the_results": {"notes": ["Spin–orbit coupling is added to the collinear state by second variation. In r²SCAN the spin moments within atomic spheres are Fe ±3.90, Ir ±0.07, Br ±0.11 μB. This calculation leaves out the U, so its moments and gap differ from the ground state's. Without spin–orbit coupling, and on a rough k-mesh, the gap is about 0.6 eV.", "The spins come out lying in the plane at right angles to c. Along c they cost 0.0374 meV per magnetic atom more, so K = −0.0282 MJ/m³, to within about 0.0095 from the k-points and their smearing. K is less than semilocal functionals usually miss by in an insulator, so which direction is easier isn't settled.", "In meV per magnetic atom, the energy along [1 −1 0] less that along c is made of +0.006 from spin–orbit coupling in second variation and −0.044 from the dipolar fields between the atoms (without a sample's shape). Half the change in each element's spin–orbit energy is Fe −0.046, Ir −0.221, Br +0.145. That splits what two elements cause together equally between them, and would add up to the first part if second order were exact. Here the shares add up to −0.121, which is far from it, so they are at best a rough guide to which element causes the anisotropy.", "Orbital moments are means over a site's atoms, projected on orthogonalised (Löwdin) atomic orbitals, in second variation, and positive where parallel to the atom's spin.", "The elements' parts add up to far more than the first part, as second order isn't enough, so second variation may be far off a self-consistent result.", "The dipolar part is summed over the spin density of the run without spin–orbit coupling. It leaves out each atom's field on itself, taking an atom to be all the points that lie nearest to it.", "In its projected form, r²SCAN sees the spin density only along the direction that is being tested, so a tilt of the spins away from that direction has no exchange field.", "By the DFT code's own check, second variation's spin–orbit part may be off even in sign, through terms of higher order in the coupling or too coarse a k-mesh.", "The finest k-mesh has 384 points, with a smearing of 0.05 eV. The directions are compared by their free energies at that smearing. The PAW data and the cutoff, of 627 eV, are the defaults of the DFT code."]}, "run_times": {"this_property": ["r²SCAN single point, 2 runs (16 atoms, spin-polarised): 74 s (32 k-points) and 86 s (48 k-points) on 4 vCPUs (Intel Xeon).", "NumPy and SciPy, dipolar sum over the spin density: 64 s on 4 vCPUs (Intel Xeon).", "r²SCAN single point with force-theorem magnetic anisotropy, continued from the converged state (16 atoms, 48 k-points, 384-point k-mesh for the non-self-consistent bands, spin-polarised): 12 min on 4 vCPUs (Intel Xeon).", "Together these used 62 vCPU-minutes."]}}